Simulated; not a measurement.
{"defect": "interstitial O", "place": "1.8 Å from the electrode's outer plane at interface 2", "stack": "amorphous Ta₂O₅ between TiN(001) electrodes with 5.2 more O per nm²", "series": ["Interstitial O, in a stack of amorphous Ta₂O₅ between TiN(001) electrodes with 5.2 more O per nm², by its depth", "Interstitial O at the interface, for amorphous Ta₂O₅ between electrodes, by the electrode", "Interstitials at interface 2, in a stack of amorphous Ta₂O₅ between TiN(001) electrodes with 5.2 more O per nm², by the element"], "model": "The clean cell has 282 atoms and an area of 116 Å², with sides of 10.8 and 10.8 Å. It repeats the electrode and the oxide with no vacuum, so it's a shorted capacitor with two interfaces, whose outer planes of metal are 21.3 Å apart. The electrode is 5 atomic planes of rock-salt TiN(001). It has r²SCAN's lattice. The oxide has 6 O atoms beyond its formula for each interface. So thin a glass lies partly in layers along the electrodes. The learned potential PET-MAD melted the oxide and cooled it over 19 ps to its bulk's density, with springs that kept the electrode whole and the layers from mixing. r²SCAN took the lowest of 3 such stacks, tried 28 local disturbances on it (none of the last round lowered it by over 0.06 eV), and relaxed its atoms and period. It is one model, and a real interface has many structures. A barrier comes from a straight line through the oxide's inner potentials, extended towards the metal, though in a glass they can bend. ", "method": "Plane-wave PAW DFT, with waves that fade out about a cutoff of 510 eV and end at 561, a shifted 2×2×1 k-mesh and 0.2 eV of Gaussian smearing, extrapolated to none. The meta-GGA r²SCAN relaxed all the atoms. The screened hybrid HSE06, the meta-GGA LAK and the GGA PBEsol are single points on its structures. Each functional's last run had a search for lower electronic states, and a free spin unless a note says otherwise. A hybrid gives the oxide the widest gap of these, and is the least suited to the metal. The learned potential PET-MAD tried it in 14 voids of this region, and relaxed 27 more starts around the best. r²SCAN relaxed 2 of the resulting forms. Before r²SCAN's lowest form was chosen, another learned potential relaxed 64 distortions of the best so far, and r²SCAN relaxed 1 of the new forms that it gave. The lattice is the clean stack's. Every formation energy includes r²SCAN's step to a 4×4×1 mesh, which is −0.03 eV. The oxide's band edges are its bulk's in the same functional, lined up by the potential at its inner atoms. A glass's lie in the tails of its bands. The cell is neutral, so any charge on the defect comes from the electrodes, whose Fermi level sets it. Every value is for this cell's 8.6 × 10¹³ defects per cm², with no correction to a lone defect. Inside the oxide that density favours smaller charges, lowers a positive defect's levels and raises a negative one's. No value has vibrations or temperature.", "known_errors": "Against 10 measured barriers for electrons, in stacks with stoichiometric interfaces, HSE06 was 1.34 eV off on average (42% of their size), mostly too low. That failed our check, as it did no better between like cases than predicting no change. Against 8 measured barriers for electrons, in stacks with oxidised interfaces, HSE06 was 0.80 eV off on average (25% of their size), mostly too low. That failed our check, as it did no better between like cases than predicting no change. A defect's shift of the barrier had the measured sign in 9 of 9 cases in HSE06, as a median over sites, though 7 of those medians were under 0.1 eV. No formation energy or size of a shift was checked. Where this model's barriers differ from a real gate's, a defect inside the oxide can take another charge there, and its energy differs by about its charge times that. In r²SCAN, doubling the cell's area (at one k-point) lowered the formation energies of charged defects inside the oxide by 0.07 to 0.21 eV in HfO₂ (four cases, averaging 3.5% of their mean size) and by 0.4 to 0.5 eV in SiO₂ (three, 23%). It moved two in amorphous Al₂O₃ by −0.1 and +0.7 eV, the second of which had rebuilt the small cell's glass, and two at an interface by up to 0.06 eV. A harder search, from other random starts, agreed within 0.02 eV in 22 of 23 sampled cases, and lowered one O vacancy in a glass by 1.4 eV (23%). Both used only PET-MAD. Further starts from another learned potential lowered 5 of 50 cases by over 0.1 eV, by a median of 0.4 eV (19%) and up to 4.8, and the method says whether this case had those. No search annealed, so a lower form can still be missed, above all in a glass.", "notes": ["In r²SCAN Ti25 has left its site, in the electrode's outer plane at interface 2, for a place 2.5 Å away and 1.9 Å from the electrode's outer plane at interface 2. So the values are of the defect together with that rearrangement."], "conventions": "A formation energy exchanges atoms with O₂ molecules. Edges and peaks count from the Fermi level, and the near atoms' places from the defect, with z rising through the oxide from interface 1 to 2. The barrier runs from the Fermi level to the oxide's conduction edge. The bands' shift fades towards a far electrode because the two are shorted. The barrier's shift follows that of the bands back to the nearer interface, and a positive one raises the electrode's effective work function. A peak is one in the density of Kohn–Sham states on the oxide's atoms near the defect, between −5 and +2.8 eV, and isn't a charge transition level. An orbital of both spins that lay wholly on those atoms would count as two states.", "formation_energy_eV": {"HSE06": -2.74, "LAK": -3.37, "r²SCAN": -2.92, "PBEsol": -2.28}, "electron_barrier_of_the_clean_interface_eV": {"HSE06": 2.02, "LAK": 1.75, "r²SCAN": 1.66, "PBEsol": 1.45}, "shift_of_that_barrier_eV": {"HSE06": -0.19, "LAK": -0.17, "r²SCAN": -0.16, "PBEsol": -0.14}, "agreement_of_the_functionals": {"formation_energy": "the same sign in all, with a spread of 1.09 eV, or 39% of its mean size", "shift_of_the_barrier": "the same sign in all, with a spread of 0.05 eV, or 30% of its mean size"}, "relaxed_structure": {"r²SCAN": {"bonds_angstrom": {"O283": {"Ti12": 1.81, "Ti25": 1.82}}, "new_bonds_between_host_atoms_angstrom": {"Ti25–O182": 2.07, "Ti25–O282": 1.92}, "broken_bonds_angstrom": {"N17–Ti25": 4.6, "N18–Ti25": 3.61, "N23–Ti25": 3.64, "Ti25–N47": 4.55, "Ta146–O282": 3.03}, "largest_move_of_a_host_atom_angstrom": {"within 5 Å": 2.53, "beyond": 0.3}, "near_atoms_angstrom": {"O283": [0.0, 0.0, 0.0], "Ti12": [-0.16, 0.31, 1.78], "Ti25": [0.38, -1.78, -0.04], "O282": [-1.49, -2.18, -0.05], "N7": [0.18, -1.87, 1.89], "O148": [2.23, -1.58, -0.63], "N18": [1.8, 0.8, 2.05], "O278": [1.3, 2.59, -0.13], "N8": [-2.32, -0.2, 1.97], "N2": [-0.68, 2.31, 1.92], "O176": [-1.68, 0.27, -2.6], "O186": [-2.79, 1.35, -0.24], "Ti19": [-1.92, -2.31, 1.68], "O213": [0.54, 1.82, -2.96], "Ta146": [-3.17, -0.15, -1.54], "Ti22": [1.39, 2.75, 1.76], "Ti13": [-2.71, 1.81, 1.47]}}}, "other_minima_without_the_electronic_search": {"r²SCAN": [{"eV_higher": 0.55, "bonded_to": "two Ti"}, {"eV_higher": 1.23, "bonded_to": "two Ti"}]}, "electrons": {"HSE06": {"oxide_edges_nearest_the_defect_in_the_clean_stack_eV": {"valence": -2.76, "conduction": 2.02}, "those_edges_as_the_layer_of_defects_shifts_them_eV": {"valence": -2.89, "conduction": 1.89}, "peaks_that_it_adds_in_that_gap": "none found", "bader_electrons_gained_by_the_electrode": -1.41, "bader_charges": {"O283": -1.07, "Ti12": 2.13, "Ti25": 2.32}, "their_changes_from_the_clean_stack": {"Ti12": 0.16, "Ti25": 0.19}, "spin_on_the_near_atoms_muB": 0.0, "shift_of_the_oxide's_bands_eV_by_distance_from_that_interface": {"5 Å": -0.13, "8 Å": -0.1, "11 Å": -0.07, "14 Å": -0.04, "17 Å": 0.0}}, "LAK": {"oxide_edges_nearest_the_defect_in_the_clean_stack_eV": {"valence": -2.16, "conduction": 1.75}, "those_edges_as_the_layer_of_defects_shifts_them_eV": {"valence": -2.27, "conduction": 1.64}, "peaks_that_it_adds_in_that_gap": "none found", "bader_electrons_gained_by_the_electrode": -1.4, "bader_charges": {"O283": -1.07, "Ti12": 2.13, "Ti25": 2.3}, "their_changes_from_the_clean_stack": {"Ti12": 0.15, "Ti25": 0.17}, "spin_on_the_near_atoms_muB": 0.0, "shift_of_the_oxide's_bands_eV_by_distance_from_that_interface": {"5 Å": -0.11, "8 Å": -0.09, "11 Å": -0.07, "14 Å": -0.05, "17 Å": -0.01}}, "r²SCAN": {"oxide_edges_nearest_the_defect_in_the_clean_stack_eV": {"valence": -2.07, "conduction": 1.66}, "those_edges_as_the_layer_of_defects_shifts_them_eV": {"valence": -2.17, "conduction": 1.55}, "peaks_that_it_adds_in_that_gap": "none found", "bader_electrons_gained_by_the_electrode": -1.36, "bader_charges": {"O283": -1.04, "Ti12": 2.06, "Ti25": 2.25}, "their_changes_from_the_clean_stack": {"Ti12": 0.15, "Ti25": 0.17}, "spin_on_the_near_atoms_muB": 0.0, "shift_of_the_oxide's_bands_eV_by_distance_from_that_interface": {"5 Å": -0.1, "8 Å": -0.09, "11 Å": -0.07, "14 Å": -0.04, "17 Å": -0.01}}, "PBEsol": {"oxide_edges_nearest_the_defect_in_the_clean_stack_eV": {"valence": -1.81, "conduction": 1.45}, "those_edges_as_the_layer_of_defects_shifts_them_eV": {"valence": -1.89, "conduction": 1.36}, "peaks_that_it_adds_in_that_gap": "none found", "bader_electrons_gained_by_the_electrode": -1.31, "bader_charges": {"O283": -0.98, "Ti12": 1.95, "Ti25": 2.14}, "their_changes_from_the_clean_stack": {"Ti12": 0.14, "Ti25": 0.17}, "spin_on_the_near_atoms_muB": 0.0, "shift_of_the_oxide's_bands_eV_by_distance_from_that_interface": {"5 Å": -0.09, "8 Å": -0.08, "11 Å": -0.06, "14 Å": -0.04, "17 Å": 0.0}}}, "run_times": ["survey of an interstitial's places with the learned potential PET-MAD (283 atoms): 157 s on 16 vCPUs (Intel Xeon).", "search of the defect's forms with the learned potential PET-MAD (283 atoms): 751 s on 16 vCPUs (AMD EPYC).", "relaxation with r²SCAN, 5 runs (282 to 283 atoms): 140 to 721 s each on 16 vCPUs (AMD EPYC, Intel Xeon).", "single point with r²SCAN, 4 runs (282 to 283 atoms): 366 to 1,090 s each on 32 vCPUs (AMD EPYC, Intel Xeon).", "relaxations with a learned potential, and not DFT (283 atoms): 16 s on one shared H100.", "single point with HSE06, 2 runs (282 to 283 atoms): 228 to 256 s each on one H200.", "single point with LAK, 2 runs (282 to 283 atoms): 669 to 1,345 s each on 32 vCPUs (AMD EPYC, Intel Xeon).", "single point with PBEsol, 2 runs (282 to 283 atoms): 450 to 578 s each on 32 vCPUs (AMD EPYC)."]}